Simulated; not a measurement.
{"material": "In(101) on B-ended NbB₂(0001) (aluminium diboride structure)", "family": "metal films on borides", "design": {"metal": "In(101)", "substrate": "NbB2(0001):B"}, "interface": "In(101) on B-ended NbB₂(0001) (aluminium diboride structure)", "metal_structure": "body-centred tetragonal", "model": "A clean film on a clean face, at 0 K. It is strained to a common cell with at least six of its atoms to a layer, and never to a smaller one or a multiple of that, even where the two lattices match, so it usually meets the face at many different sites. The work of adhesion is the work to part them, or twice the metal's surface energy if that is less. The contact angle follows from it by the Young–Dupré equation.", "method": "r²SCAN+rVV10 with PAW at 450 eV, in the DFT code. The learned potential PET-MAD searched for the face's reconstruction and the film's placing, and DFT relaxed the lowest that it found, with the ceramic's lower half held and the film's outer layers rigid. There is no dipole correction. Each material's crystal and surface energy, and an insulator's band edges, were calculated once beforehand, and aren't among this design's timed runs.", "check_against_measurements": {"summary": "The work of adhesion was compared with published wetting, mostly read at second hand (Samsonov 1973, Passerone 2006 and 2007, and others). Nearly all is of liquid drops, whose works were divided by 0.78, the median ratio of the liquids' measured tensions to the calculated surface energies. On 18 pairs, changes were 1.21 J/m² off, against 1.36 for predicting none. All 18 were calculated to wet fully, though 13 were measured at over 90°, perhaps on oxidised faces. Each value is then twice the metal's surface energy, whatever the substrate. With one disputed pair, Cu on TiB₂, the method is no better than predicting no change. The height is unchecked. Those pairs are all on TiB₂, ZrB₂ and HfB₂, so the other borides are unchecked, as are films of Sb, Bi and compounds.", "properties": {"work of adhesion": {"bar": "missed, with an error in a change of 1.21 J/m² where at most 0.45 was allowed, and 55% of signs right where 80% were needed", "least_change_taken_as_resolved": "1.3 J/m²"}}}, "work_of_adhesion_J_per_m2": 1.03, "work_to_part_J_per_m2": 1.88, "work_to_part_before_sides_relax_J_per_m2": 1.97, "work_to_part_by_PET_MAD_J_per_m2": 1.02, "given_back_as_sides_relax_J_per_m2": {"film": 0.08, "ceramic": 0.01}, "contact_angle_degrees": 0, "metal_surface_energy_J_per_m2": 0.52, "ceramic_surface_energy_mean_of_both_faces_J_per_m2": 3.32, "first_layer_above_highest_ceramic_atom_angstrom": 2.37, "first_layer_to_nearest_ceramic_atom": {"In–B": {"least_angstrom": 2.45, "mean_angstrom": 2.52, "film_atoms": 8, "film_atoms_near_the_least": 8, "near_means_within_angstrom": 0.35}, "In–Nb": {"least_angstrom": 3.8, "mean_angstrom": 4.24, "film_atoms": 8, "film_atoms_near_the_least": 1, "near_means_within_angstrom": 0.35}}, "in_the_top_angstrom_of_a_cell_of_the_bare_face": "2 B", "area_angstrom2": 74.9, "film_principal_strains": [0.0364, -0.0491], "angle_as_laid_between_film_shortest_in_plane_bond_and_face_shortest_repeat_degrees": 19.1, "k_mesh": [3, 3, 1], "structure_relaxed_by_PET_MAD": {"cell_angstrom": [[6.199, 5.369, 0.0], [-4.65, 8.053, 0.0], [0.0, 0.0, 29.904]], "elements": ["B", "B", "B", "B", "B", "B", "B", "B", "B", "B", "B", "B", "B", "B", "B", "B", "B", "B", "Nb", "Nb", "Nb", "Nb", "Nb", "Nb", "Nb", "Nb", "Nb", "B", "B", "B", "B", "B", "B", "B", "B", "B", "B", "B", "B", "B", "B", "B", "B", "B", "B", "Nb", "Nb", "Nb", "Nb", "Nb", "Nb", "Nb", "Nb", "Nb", "B", "B", "B", "B", "B", "B", "B", "B", "B", "B", "B", "B", "B", "B", "B", "B", "B", "B", "Nb", "Nb", "Nb", "Nb", "Nb", "Nb", "Nb", "Nb", "Nb", "In", "In", "In", "In", "In", "In", "In", "In", "In", "In", "In", "In", "In", "In", "In", "In", "In", "In", "In", "In", "In", "In", "In", "In", "In", "In", "In", "In", "In", "In", "In", "In"], "positions_angstrom": [[3.098, 8.947, 13.694], [-1.551, 6.268, 13.676], [0.002, 8.942, 13.691], [4.648, 6.26, 13.684], [0.008, 3.584, 13.686], [1.548, 6.256, 13.682], [1.549, 11.637, 13.69], [-3.096, 8.96, 13.674], [3.107, 3.58, 13.69], [-1.552, 4.476, 13.682], [-0.003, 7.149, 13.673], [1.554, 9.84, 13.689], [0.006, 1.799, 13.679], [1.546, 4.474, 13.684], [3.103, 7.164, 13.687], [-3.099, 7.164, 13.692], [-1.546, 9.842, 13.681], [4.655, 4.476, 13.695], [-3.101, 5.369, 12.009], [-1.55, 8.056, 11.95], [0.003, 10.739, 12.01], [-1.544, 2.684, 12.01], [-0.008, 5.372, 11.992], [1.543, 8.05, 12.001], [0.008, 0.006, 11.999], [1.561, 2.687, 11.993], [3.096, 5.372, 12.01], [3.098, 8.948, 10.339], [-1.552, 6.26, 10.329], [0.003, 8.951, 10.332], [4.65, 6.264, 10.338], [-0.0, 3.58, 10.334], [1.552, 6.263, 10.334], [1.548, 11.633, 10.337], [-3.103, 8.951, 10.33], [3.102, 3.582, 10.334], [-1.552, 4.472, 10.334], [0.002, 7.156, 10.329], [1.551, 9.843, 10.337], [-0.002, 1.791, 10.335], [1.55, 4.474, 10.334], [3.099, 7.16, 10.338], [-3.104, 7.156, 10.332], [-1.548, 9.848, 10.329], [4.651, 4.475, 10.338], [-3.1, 5.369, 8.665], [-1.55, 8.053, 8.665], [0.0, 10.738, 8.665], [-1.55, 2.684, 8.665], [0.0, 5.369, 8.665], [1.55, 8.053, 8.665], [0.0, 0.0, 8.665], [1.55, 2.684, 8.665], [3.1, 5.369, 8.665], [3.099, 8.948, 6.991], [-1.55, 6.264, 6.991], [-0.0, 8.948, 6.991], [4.649, 6.264, 6.991], [-0.0, 3.579, 6.991], [1.549, 6.264, 6.991], [1.549, 11.632, 6.991], [-3.1, 8.948, 6.991], [3.099, 3.579, 6.991], [-1.549, 4.474, 6.991], [0.001, 7.159, 6.991], [1.55, 9.843, 6.991], [0.001, 1.79, 6.991], [1.55, 4.474, 6.991], [3.1, 7.159, 6.991], [-3.099, 7.159, 6.991], [-1.549, 9.843, 6.991], [4.65, 4.474, 6.991], [-3.1, 5.369, 5.5], [-1.55, 8.054, 5.5], [0.0, 10.738, 5.5], [-1.55, 2.685, 5.5], [0.0, 5.369, 5.5], [1.55, 8.054, 5.5], [0.0, 0.0, 5.5], [1.55, 2.685, 5.5], [3.1, 5.369, 5.5], [0.541, 2.282, 16.053], [1.039, 5.752, 16.059], [-1.516, 8.048, 15.639], [3.873, 6.748, 16.08], [1.448, 9.249, 16.09], [-1.328, 11.532, 16.13], [-1.755, 4.599, 16.101], [1.669, 12.422, 16.067], [-1.573, 3.64, 19.049], [-1.181, 7.015, 18.651], [-3.66, 9.329, 18.982], [1.722, 7.957, 18.93], [-0.739, 10.308, 18.932], [1.343, 4.634, 19.053], [2.158, 11.36, 19.004], [-0.379, 13.682, 19.009], [-0.942, 1.904, 21.705], [-0.554, 5.259, 21.705], [-3.073, 7.608, 21.705], [2.352, 6.266, 21.705], [-0.167, 8.615, 21.705], [-2.685, 10.964, 21.705], [2.739, 9.621, 21.705], [0.221, 11.97, 21.705], [0.087, 3.542, 24.404], [0.474, 6.898, 24.404], [-2.044, 9.247, 24.404], [3.38, 7.904, 24.404], [0.862, 10.253, 24.404], [-1.657, 12.602, 24.404], [-2.432, 5.891, 24.404], [1.249, 13.609, 24.404]]}, "structure_relaxed_by_DFT": {"cell_angstrom": [[6.199, 5.369, 0.0], [-4.65, 8.053, 0.0], [0.0, 0.0, 29.904]], "elements": ["B", "B", "B", "B", "B", "B", "B", "B", "B", "B", "B", "B", "B", "B", "B", "B", "B", "B", "Nb", "Nb", "Nb", "Nb", "Nb", "Nb", "Nb", "Nb", "Nb", "B", "B", "B", "B", "B", "B", "B", "B", "B", "B", "B", "B", "B", "B", "B", "B", "B", "B", "Nb", "Nb", "Nb", "Nb", "Nb", "Nb", "Nb", "Nb", "Nb", "B", "B", "B", "B", "B", "B", "B", "B", "B", "B", "B", "B", "B", "B", "B", "B", "B", "B", "Nb", "Nb", "Nb", "Nb", "Nb", "Nb", "Nb", "Nb", "Nb", "In", "In", "In", "In", "In", "In", "In", "In", "In", "In", "In", "In", "In", "In", "In", "In", "In", "In", "In", "In", "In", "In", "In", "In", "In", "In", "In", "In", "In", "In", "In", "In"], "positions_angstrom": [[3.099, 8.941, 13.653], [-1.55, 6.269, 13.626], [-0.004, 8.939, 13.645], [4.649, 6.255, 13.639], [0.009, 3.579, 13.646], [1.541, 6.255, 13.644], [1.551, 11.64, 13.644], [-3.094, 8.95, 13.626], [3.103, 3.576, 13.645], [-1.548, 4.475, 13.642], [-0.006, 7.154, 13.627], [1.551, 9.836, 13.644], [0.011, 1.793, 13.636], [1.542, 4.472, 13.634], [3.104, 7.16, 13.65], [-3.095, 7.164, 13.645], [-1.55, 9.838, 13.638], [4.654, 4.478, 13.65], [-3.1, 5.365, 11.987], [-1.55, 8.053, 11.929], [0.002, 10.74, 11.984], [-1.547, 2.68, 11.984], [-0.005, 5.369, 11.966], [1.546, 8.05, 11.974], [0.004, 0.001, 11.967], [1.557, 2.685, 11.966], [3.096, 5.368, 11.982], [3.101, 8.946, 10.334], [-1.551, 6.26, 10.324], [0.005, 8.948, 10.327], [4.65, 6.263, 10.332], [0.0, 3.579, 10.33], [1.552, 6.261, 10.328], [1.55, 11.63, 10.331], [-3.1, 8.949, 10.323], [3.103, 3.58, 10.329], [-1.553, 4.472, 10.329], [0.001, 7.158, 10.325], [1.551, 9.842, 10.333], [-0.002, 1.792, 10.328], [1.549, 4.474, 10.328], [3.1, 7.159, 10.334], [-3.103, 7.157, 10.327], [-1.548, 9.846, 10.326], [4.65, 4.474, 10.334], [-3.1, 5.369, 8.665], [-1.55, 8.053, 8.665], [0.0, 10.738, 8.665], [-1.55, 2.684, 8.665], [0.0, 5.369, 8.665], [1.55, 8.053, 8.665], [0.0, 0.0, 8.665], [1.55, 2.684, 8.665], [3.1, 5.369, 8.665], [3.099, 8.948, 6.991], [-1.55, 6.264, 6.991], [-0.0, 8.948, 6.991], [4.649, 6.264, 6.991], [-0.0, 3.579, 6.991], [1.549, 6.264, 6.991], [1.549, 11.632, 6.991], [-3.1, 8.948, 6.991], [3.099, 3.579, 6.991], [-1.549, 4.474, 6.991], [0.001, 7.159, 6.991], [1.55, 9.843, 6.991], [0.001, 1.79, 6.991], [1.55, 4.474, 6.991], [3.1, 7.159, 6.991], [-3.099, 7.159, 6.991], [-1.549, 9.843, 6.991], [4.65, 4.474, 6.991], [-3.1, 5.369, 5.5], [-1.55, 8.054, 5.5], [0.0, 10.738, 5.5], [-1.55, 2.685, 5.5], [0.0, 5.369, 5.5], [1.55, 8.054, 5.5], [0.0, 0.0, 5.5], [1.55, 2.685, 5.5], [3.1, 5.369, 5.5], [0.551, 2.097, 16.054], [1.082, 5.68, 16.037], [-1.485, 7.983, 15.727], [3.887, 6.677, 16.071], [1.457, 9.275, 16.066], [-1.35, 11.446, 16.093], [-1.702, 4.534, 16.082], [1.667, 12.322, 16.062], [-1.572, 3.634, 19.021], [-1.171, 6.983, 18.845], [-3.643, 9.293, 19.028], [1.762, 7.864, 18.834], [-0.726, 10.277, 18.915], [1.369, 4.592, 19.002], [2.166, 11.3, 18.99], [-0.338, 13.638, 18.993], [-0.957, 1.962, 21.721], [-0.57, 5.318, 21.721], [-3.088, 7.667, 21.721], [2.336, 6.325, 21.721], [-0.182, 8.674, 21.721], [-2.701, 11.022, 21.721], [2.724, 9.68, 21.721], [0.205, 12.029, 21.721], [0.072, 3.601, 24.421], [0.459, 6.957, 24.421], [-2.06, 9.306, 24.421], [3.365, 7.963, 24.421], [0.846, 10.312, 24.421], [-1.672, 12.661, 24.421], [-2.447, 5.95, 24.421], [1.234, 13.668, 24.421]]}, "work_of_adhesion_is_capped": "The calculated work to part is larger than the metal's own work of cohesion, so the work of adhesion is the latter. The work to part is the interface's, and a margin of under about 0.1 J/m² doesn't settle which would break first.", "run_times": ["search of a film's placings with PET-MAD (113 atoms): 57 s on 16 vCPUs (AMD EPYC).", "r²SCAN+rVV10 relaxation of a slab, 5 runs (32 to 113 atoms): 27 to 237 s each on 16 vCPUs (AMD EPYC, Intel Xeon)."]}